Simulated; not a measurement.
{"formula": "Sr2IrO4", "space_group": "I4_1/acd", "property": "magnetic ordering temperature, exchange couplings and magnons", "method": {"name": "r²SCAN linear response, with a classical Monte Carlo", "program": "The DFT code and UppASD 6.0.2"}, "notes": ["These values belong to the calculated collinear order, which may well not be the real one, and another order would have others.", "The spins are turned slightly, with all the electrons free to relax, and the energy is mapped on E = −Σ J e·e over pairs of unit vectors, so a positive J favours parallel spins.", "The model leaves out anisotropy, which can hold a collinear order against a small gain.", "The Curie–Weiss temperature is much rougher than an ordering temperature, and can have the wrong sign where couplings compete.", "A coupling's neighbours are the number of such pairs that an atom of its first site has, on average.", "An element's sites are numbered as they come in the structure.", "The values leave out spin–orbit coupling.", "The remaining notes are on the crystal's structure and ground state.", "Without a U, r²SCAN can turn an insulating oxide or halide with moments into a metal.", "The magnetic orders were compared without spin–orbit coupling, which is strong on Ir, and can change which is lowest.", "r²SCAN can give a metal moments that are too large, or that the real one lacks, and can choose the wrong order."], "caution": "Some of these results are doubtful; see the notes after them.", "values": {"curie_temperature_K": null, "mean_field_temperature_K": null, "curie_weiss_temperature_K": 313, "model_keeps_the_order": false, "magnon_bandwidth_meV": null, "mean_spins_with_what_they_induce_μB": {"Ir": 0.98}, "chief_couplings": [{"pair": "Ir–Ir", "distance_Å": 3.87, "neighbours": 4, "J_meV": 37.5}, {"pair": "Ir–Ir", "distance_Å": 5.48, "neighbours": 4, "J_meV": -14.9}, {"pair": "Ir–Ir", "distance_Å": 7.03, "neighbours": 8, "J_meV": 0.07}, {"pair": "Ir–Ir", "distance_Å": 7.75, "neighbours": 4, "J_meV": -5.5}, {"pair": "Ir–Ir", "distance_Å": 8.66, "neighbours": 8, "J_meV": 2.6}, {"pair": "Ir–Ir", "distance_Å": 11.62, "neighbours": 4, "J_meV": -5.4}, {"pair": "Ir–Ir", "distance_Å": 12.25, "neighbours": 4, "J_meV": 2.4}, {"pair": "Ir–Ir", "distance_Å": 12.25, "neighbours": 4, "J_meV": 1.8}]}, "measured": ["The measured magnetic order is antiferromagnetic, with k = (1, 1, 1), at 4 K, by neutron diffraction, on a single crystal (Ye et al., arXiv:1302.2890, 2013).", "The measured Néel temperature is 240 K, by neutron diffraction, on an array of single crystals (Calder et al., arXiv:1808.10861, 2018).", "The measured top of the magnon band is about 200 meV, by resonant inelastic x-ray scattering (quoted by Bertinshaw et al., arXiv:1902.04185, 2019).", "A real order can be non-collinear, or repeat over a longer distance than any of the few arrangements that are calculated.", "A measured magnon band includes the anisotropy, and may be that of a non-collinear order.", "Measured: Curie-Weiss temperature 236 K (temperature-independent susceptibility subtracted).", "Measured: Curie-Weiss temperature 236 K (single crystal, magnetization)."], "structure": {"origin_choice": 2, "cell": {"a": 5.477, "c": 25.912}, "sites": [["Sr", "16d", 0, 0.25, 0.0504], ["Ir", "8a", 0, 0.25, 0.375], ["O", "16d", 0, 0.25, 0.2953], ["O", "16f", 0.1954, 0.4454, 0.125]], "relaxed_in": "r²SCAN", "starting_structure": "a measured one from the Crystallography Open Database"}, "ground_state": {"method": "r²SCAN", "program": "dft", "energy_above_hull_meV_per_atom": 7, "magnetic_order": "ferromagnetic", "kind_of_order_is_decided_in_this_method": false}, "notes_on_the_results": {"notes": ["An oxide or a halide without a gap is often a false metal, whose couplings can be far from the real crystal's.", "In this calculation it is a metal. The moment on O2 (0.13 μB) counts as induced, and not as a spin. Induced moments are by Hirshfeld's partitioning.", "All of one atom's couplings add up to: Ir +81.0 meV. The model fades them out between 12 and 24 Å, and each sum is of the faded ones, though the chief couplings are given whole.", "Cooled in UppASD, the model ends in a spiral or canted state, 1.1 meV per spin below this order. That gain is 2.7% of the cooled state's energy. In that state the Ir–Ir pairs at 3.87 Å that are parallel in this order have a mean cosine of +0.78, and the Ir–Ir pairs at 11.62 Å that are parallel in this order have a mean cosine of −0.43.", "In a classical Monte Carlo (UppASD) the cooled state orders at 44 K, against 321 K in mean field. Since that state isn't the collinear order that was calculated, neither of its temperatures is given as a value. Couplings from small turns may not hold so far from the calculated order, so they suggest only that turning some spins would lower it. In one direction its order has next to no stiffness, since its layers or chains are hardly coupled or since couplings cancel, and a lone layer or chain of such spins never quite orders. So the Monte Carlo's figure is only an estimate: the temperature at which the order spreads across the finite sample that was simulated, or across one of its layers. Whether and where the real crystal orders would depend on its anisotropy and on quantum fluctuations, which are left out.", "The response is on a k-mesh of 243 points, with a smearing of 0.1 eV.", "A metal's distant couplings converge slowly. In our test on 142 metals of up to 16 atoms, by the force theorem, a k-mesh 1.5 times as fine, with the couplings faded out by 36 Å, changed the mean-field temperature by a median 1%. It changed those stiffnesses and magnon speeds that we would give as values by a median 3%, and one in ten by over 14%, and it reversed the order's stability against small turns in 9 of the metals.", "The remaining notes are on the crystal's structure and ground state.", "The gap with spin–orbit coupling isn't given, since it didn't pass our checks.", "The magnetic order is undecided, since the lowest states are too close to rank with confidence.", "The Ir ions lie on a symmetry axis and, by a rough count from the net moment, may have their d level partly filled. Uniform strains that split it led to no clearly lower state, but no run started from a Jahn–Teller distortion that alternates from ion to ion. So r²SCAN could have missed a gap that needs such a distortion, or an order of the orbitals or charges.", "The ground state's Fermi level lies about 0.7 eV below a gap of about 0.8 eV, with 4 holes between them for every 28 atoms."]}, "run_times": {"this_property": ["r²SCAN single point (28 atoms, 75 k-points, spin-polarised, light settings): 15 s on 16 vCPUs (AMD EPYC).", "r²SCAN single point with exchange couplings (28 atoms, 243 k-points, spin-polarised): 6.2 min on 16 vCPUs (Intel Xeon).", "UppASD, classical Heisenberg Monte Carlo temperature scan with the model's ground state (4 spins and 1,220 couplings per cell, supercells of some thousands of spins): 22 min on 2 vCPUs (AMD EPYC).", "UppASD, classical Heisenberg Monte Carlo temperature scan with the model's ground state, repeated with runs 16 times as long (4 spins and 1,220 couplings per cell, supercells of some thousands of spins): 21 min on 16 vCPUs (AMD EPYC).", "Together these used 8.1 vCPU-hours."]}}